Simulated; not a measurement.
{"film": "amorphous In–Ga–Zn oxide (In:Ga:Zn = 2:1:3)", "defect": "one H in an oxygen vacancy", "series": "Single H atoms in oxygen vacancies in amorphous In–Ga–Zn oxide (In:Ga:Zn = 2:1:3), from site to site", "method": "Plane-wave PAW DFT in our DFT code, at the one k-point (¼, ¼, ¼) and at the film's own fixed lattice. r²SCAN found the structures, with the middle of a smooth cutoff at 330 eV in the searches and then at 540 eV. HSE06, DD-PBE0 and HISS are single points at those structures, at 510 eV. DD-PBE0 has 1/ε∞ = 0.26 of exact exchange, by the film's calculated ε∞, and HISS is a double range-separated hybrid. An even number of electrons was relaxed without spin, and then tested for a lower magnetic state in r²SCAN, but in the hybrids only at saddles with a narrow gap. \"HSE06, relaxed\" is no single point, but has each structure converged again in HSE06. At each charge DFT relaxed starting structures about the site, and for a full shell that stayed there a learned potential proposed more. The lowest form at the site was taken, which needn't be the lowest in the cell. Where hops were searched, it then settled, step by step, into any lower minimum that it reaches with its electrons kept, either over less than 0.2 eV or, if that minimum is no hop away, by a way no higher than its lowest hop. Values are for the settled form unless they say otherwise. Only forms with the H on metal were searched, and a hydroxyl beside trapped electrons may lie lower. Further electrons count as the defect's if a metal within 4.2 Å of the H has a good share of them, so their trap may be a new bond beside it. Some starts at −1 moved metals or an O by 1 to 3 Å to make room for one, and how fast such a form arises is unknown. The learned potential followed up only the first round of those starts, and only where that gave a new or lower form. A formation energy has the Fermi level at the conduction edge, counts O from ½O₂ and H from ½H₂ at rest, and has Kumagai and Oba's correction for a charge's images. A level (q/q′) is the Fermi level at which those charges tie. Levels are counted from the same method's conduction edge in the perfect cell, with its atoms at rest, so a negative one is in the gap and a positive one in the band. That edge is at Γ, from a 2×2×2 mesh. Electrons that spread over more than a quarter of the atoms are the band's, and give no value. Atoms' shares and charges, lengths and harmonic wavenumbers are r²SCAN's. A free energy adds the ideal gas and three modes for each atom that comes or goes, and no other change in the film's vibrations or edges. To see whether the glass itself had relaxed, each full shell's form was undone, with any missing O put back in the best of up to 25 holes. A form one hop away wasn't, and may include such a gain. It's the end of one of the lowest few hops, and others may end lower. In, Ga and Zn count as bonded to O within 2.65, 2.35 and 2.5 Å, and to H within 2.45, 2.2 and 2.25. A bond to O is broken or made if it passes that by 0.15 Å on both sides. Coordinates are in Å from the O, the vacant site, the H or the middle of two H.", "film's_making": "The film is modelled by 7 cubic, periodic and stoichiometric cells of 162 atoms, with no surface and no hydrogen of their own. A learned potential cooled each from a melt, at 10 K/ps from 1,900 to 700 K, at no pressure. 3 more of this film's cells were dropped for beginning to crystallise. r²SCAN relaxed the cells to zero pressure, though a cube keeps a shear stress of about 1 GPa, and aged them: it put a vacancy (neutral, and +2) or a proton at each O, or a hydride beside each metal atom, relaxed, undid that and relaxed again, and kept any form that was over 0.04 eV lower with no O–O or metal–metal bond. A wider search can still find lower ones. A sputtered or ALD film isn't made so, and its structure may differ.", "known_errors": "At 34 sites r²SCAN's search was repeated with twice the effort and another seed. Of their 60 forms, 49 kept their energy within 0.05 eV. Seven came out lower, by up to 0.4 eV (about 30% of r²SCAN's gap), and four higher, by up to 0.75. Forms in five compositions were relaxed again in cells eight times as large, in r²SCAN at the lower cutoff and with no new search. Some bare vacancies then gave their electrons to the band, and fell by 0.4 to 1.5 eV (30% of r²SCAN's gap or more), so the small cell can hold forms that a film wouldn't. They were all three neutral ones whose filled level lay within 0.3 eV of the conduction edge, three of 13 from there to 0.7, and seven of nine at +1 within 0.6, but none of 13 deeper forms. With electrons kept at the defect, 39 levels moved by 0.05 eV (root mean square; 4% of that gap), and 81 formation energies by 0.06, but 20 others, in which more than five atoms move over 0.5 Å, by 0.18 (15%). At the same structures, 16 r²SCAN levels differed in VASP by 0.04 eV, and 40 formation energies by 0.07 (root mean squares; 3 and 5% of the gap). From each method's conduction edge, 29 levels lay on average 0.57 eV higher in r²SCAN than in the RPA with G₀W₀'s edge, and 0.40 higher in HSE06 (19 and 14% of G₀W₀'s gap). DD-PBE0's and HISS's differed from the RPA's by 2 and 5% of it (root mean squares), though their gaps are 17% wider. Those tests were made before starts that rearrange the film were added at −1. With about twice the starts, that form's energy then stayed within 0.05 eV at 11 of 16 sites, fell at two, by up to 0.7 eV (about half of r²SCAN's gap), and rose at three, by up to 0.5. In cells eight times as large, 20 forms with two electrons trapped beside one H were relaxed again too. Five of the nine whose filled level lay over r²SCAN's conduction edge or within 0.3 eV of it gave them to the band, but none of 11 deeper ones. With their electrons kept, their levels moved by 0.05 eV (root mean square; 3% of r²SCAN's gap). ", "lab_check": "We found no measured thermodynamic level or formation energy of this defect in an amorphous film, so those and their trends with composition are unchecked. In crystalline ZnO, r²SCAN makes H on an O site a shallow donor, as is observed. Five of hydrogen's harmonic wavenumbers in crystalline ZnO and In₂O₃ were 5.3% from measured ones in r²SCAN (root mean square, with the stretches' anharmonicity taken out), which just misses our bar of 5%. This defect's two were 8% low and 5% high. HSE06's gap of amorphous InGaZnO₄ is 21% under measured ones, and DD-PBE0's and HISS's are 8 to 9% over.", "cell": {"atoms": "In24 Ga12 Zn36 O90", "side_Å": 12.69, "film's_density_g/cm³": 6.06}, "site": "cell 3, site 151 (In3), an O that was chosen at random, apart from its cell's others", "that_O_in_the_perfect_film": {"its_metals_(and_how_many_O_each_has)": "In at 2.10 Å (6 O), In at 2.16 Å (5 O), In at 2.23 Å (6 O)", "Bader_charge_e": -1.28, "electron's_potential_energy_over_the_mean_at_O_eV": 0.11, "atoms_within_3.5_Å_xyz": "O 0.00 0.00 0.00; In 0.03 2.10 0.01; In 1.69 -1.01 0.88; In -0.21 -1.32 -1.78; Ga -2.13 0.06 1.27; O 0.66 -2.65 -0.21; O -2.02 1.91 0.78; O 2.17 0.77 1.94; O -3.08 -0.17 -0.37; O -1.80 -1.84 1.73; O 0.48 2.07 -2.31; O 1.77 -0.86 -2.48; O -1.12 0.43 2.96; Ga -0.97 -3.11 0.60; O -1.78 -2.68 -1.04; Zn 0.71 1.27 3.18"}, "cell's_gap_eV": {"r²SCAN": 1.1, "HSE06": 2.27, "DD-PBE0": 3.06, "HISS": 3.16, "HSE06, relaxed": 2.33}, "calculated_static_permittivity_in_the_correction": 14.4, "charges": [{"charge": "+1", "starting_structures": "28", "hydrogen_is": "H on metal", "hydrogen": [{"nearest_O_Å": 2.669, "its_metals": "In at 1.89 Å (5 O), In at 2.08 Å (4 O)", "Bader_charge_e": -0.47}], "from_the_chosen_site_Å": 0.5, "film's_change": {"furthest_move": "Zn by 0.49 Å", "bonds_made": "1 Zn–O"}, "atoms_within_3.5_Å_xyz": "H 0.00 0.00 0.00; In -0.36 1.85 0.02; In 1.38 -1.28 0.89; O 1.75 0.50 1.95; O 0.23 -2.71 -0.26; In -0.58 -1.86 -2.10; O 0.03 1.80 -2.28; O -2.40 1.59 0.74; Ga -2.74 -0.18 1.35; O 1.35 -1.12 -2.59; Zn 0.26 1.01 3.18; O -0.31 2.57 2.12; O -1.62 0.22 2.98; O 1.46 3.10 -0.13; O -2.21 -2.03 1.70", "H's_wavenumbers_cm⁻¹": [1295, 777, 564], "formation_energy_eV": {"r²SCAN": 3.1, "HSE06": 3.08, "DD-PBE0": 3.43, "HISS": 3.65, "HSE06, relaxed": 3.13}, "of_which_the_images'_correction_in_r²SCAN_eV": 0.1, "a_lower_form_one_hop_away": {"hop": "from H on metal to a hydroxyl", "barrier_in_r²SCAN_eV": 1.11, "formation_energy_eV": {"r²SCAN": 2.77, "HSE06": 2.66, "DD-PBE0": 3.02, "HISS": 3.34, "HSE06, relaxed": 2.7}}, "to_add_for_a_free_energy_eV": {"for its O, against 0.2 bar of O₂": {"100 °C": -0.38}, "for its H, against 0.05 bar of H₂": {"100 °C": 0.28}, "note": "Those two gases can't be in equilibrium together. In H₂, water sets a far lower potential for O, which wasn't calculated."}}, {"charge": "0", "starting_structures": "6, of which 5 gave electrons to the conduction band", "hydrogen_is": "H on metal", "hydrogen": [{"nearest_O_Å": 2.438, "its_metals": "Zn at 1.62 Å (3 O), In at 1.84 Å (4 O)", "Bader_charge_e": -0.41}], "trapped_electrons": {"of_the_highest_filled_level": "In with 5 O has 30% (and gains 0.47 e)"}, "from_the_chosen_site_Å": 2.89, "film's_change": {"furthest_move": "O by 1.05 Å", "move_over_0.5_Å": "1 O and 2 Zn", "bonds_broken": "2 Zn–O", "bonds_made": "4 Zn–O"}, "trapped_electrons'_Kohn–Sham_level_eV": {"r²SCAN": 0.11, "HSE06": -0.33, "DD-PBE0": -1.04, "HISS": -0.8}, "formation_energy_eV": {"r²SCAN": 4.36, "HSE06": 4.18, "DD-PBE0": 4.2, "HISS": 4.46}}, {"charge": "−1", "starting_structures": "72, of which 56 gave electrons to the conduction band and 5 trapped their charge elsewhere in the film", "hydrogen_is": "H on metal", "hydrogen": [{"nearest_O_Å": 2.837, "its_metals": "In at 1.79 Å (5 O)", "Bader_charge_e": -0.45}], "trapped_electrons": {"of_the_highest_filled_level": "In with 4 O has 19% (and gains 0.61 e), Zn with 3 O has 19% (and gains 0.43 e)", "closest_of_those_metals": "In–Zn at 2.67 Å, against 3.29 in the perfect film"}, "from_the_chosen_site_Å": 0.38, "film's_change": {"furthest_move": "O by 1.26 Å", "move_over_0.5_Å": "1 O, 2 Zn and 1 In", "bonds_broken": "1 Zn–O", "bonds_made": "5 Zn–O"}, "atoms_within_3.5_Å_xyz": "H 0.00 0.00 0.00; In -0.10 1.78 0.14; In 2.17 -1.30 0.84; In -0.25 -1.87 -1.94; Ga -2.38 -0.21 1.49; O -2.17 1.58 0.92; O 0.62 -2.81 -0.19; O 0.33 1.81 -2.26; O 2.10 0.50 2.06; O 1.59 -1.08 -2.60; O -3.23 -0.50 -0.18; O -1.83 -2.04 1.84; O -1.25 0.23 3.12; O 0.00 2.54 2.22; Zn 0.64 0.97 3.26; O -1.55 -0.69 -3.03; Ga -0.94 -3.26 0.75", "H's_wavenumbers_cm⁻¹": [1515, 595, 544], "trapped_electrons'_Kohn–Sham_level_eV": {"r²SCAN": 0.18, "HSE06": -0.3, "DD-PBE0": -1.01, "HISS": -0.7}, "formation_energy_eV": {"r²SCAN": 4.75, "HSE06": 4.34, "DD-PBE0": 4.02, "HISS": 4.34}, "of_which_the_images'_correction_in_r²SCAN_eV": 0.1, "to_add_for_a_free_energy_eV": {"for its O, against 0.2 bar of O₂": {"100 °C": -0.38}, "for its H, against 0.05 bar of H₂": {"100 °C": 0.28}, "note": "Those two gases can't be in equilibrium together. In H₂, water sets a far lower potential for O, which wasn't calculated."}}], "level_(+1/−1)_from_the_conduction_edge_eV": {"r²SCAN": 0.83, "HSE06": 0.63, "DD-PBE0": 0.29, "HISS": 0.34}, "that_level_with_the_lower_forms_one_hop_away_eV": {"r²SCAN": 0.99, "HSE06": 0.84, "DD-PBE0": 0.5, "HISS": 0.5}, "stable_charge_at_the_conduction_edge,_before_any_hop": {"r²SCAN": "+1", "HSE06": "+1", "DD-PBE0": "+1", "HISS": "+1"}, "those_methods_agree_on_it": true, "formation_energy_of_this_site's_vacancy_with_no_H,_before_any_settling_elsewhere,_by_charge_eV": {"+2": {"r²SCAN": 3.31, "HSE06": 3.43, "DD-PBE0": 4.14, "HISS": 4.42, "HSE06, relaxed": 3.47}, "0": {"r²SCAN": 3.76, "HSE06": 3.51, "DD-PBE0": 3.55, "HISS": 3.94, "HSE06, relaxed": 3.51}}, "energy_of_filling_it_from_H₂,_for_each_H,_with_electrons_at_the_conduction_edge_eV": {"from charge 0 to +1": {"r²SCAN": -0.67, "HSE06": -0.43, "DD-PBE0": -0.12, "HISS": -0.29, "HSE06, relaxed": -0.39}, "from charge +2 to +1": {"r²SCAN": -0.21, "HSE06": -0.35, "DD-PBE0": -0.71, "HISS": -0.77, "HSE06, relaxed": -0.34}}, "notes": ["At charge 0, in r²SCAN, HSE06 and relaxed HSE06, the highest filled level lies over the conduction edge or within 0.6 eV of it, so in a larger cell the band may take its electrons.", "At charge 0, relaxing in HSE06 led to another structure, with a move of 0.6 Å, so that has no value.", "At charge −1, in r²SCAN, the highest filled level lies over the conduction edge or within 0.3 eV of it, so in a larger cell the band may take its electrons.", "At charge −1, relaxing in HSE06 led to another structure, with a move of 0.6 Å, so that has no value.", "At charge −1, a start whose charge was trapped further off, and so doesn't count as this defect's, lay 0.2 eV lower in the search."], "note_on_the_runs": "A run of rough relaxations has up to four, with the time of all and the steps of the longest.", "run_times": ["rough r²SCAN relaxations of a search, in our DFT code, 43 runs (162 atoms): 64 to 2,735 s each on 4 vCPUs (AMD EPYC, Intel Xeon).", "relaxations with a learned potential, and not DFT, 2 runs (162 atoms): 6 to 7 s each on one shared H100.", "r²SCAN relaxation and single point, in our DFT code, 5 runs (162 atoms): 152 to 538 s each on 8 vCPUs (AMD EPYC, Intel Xeon).", "single points in HSE06, DD-PBE0, HISS, with the search for lower states, in our DFT code, 4 runs (162 atoms): 40 to 90 s each on one H100.", "HSE06 relaxation and single point, in our DFT code, 4 runs (162 atoms): 26 to 58 s each on one H100.", "r²SCAN force constants by finite differences, in our DFT code, 3 runs (162 atoms): 227 to 305 s each on 8 vCPUs (Intel Xeon).", "the molecule O₂ in each method, in our DFT code (2 atoms): 46 s on one H200.", "the molecule H₂ in each method, in our DFT code (2 atoms): 46 s on one H200.", "single points in r²SCAN, HSE06, DD-PBE0, HISS, with the search for lower states, in our DFT code (162 atoms): 111 s on one H100.", "single points in HSE06, with the search for lower states, in our DFT code (162 atoms): 37 s on one H100."]}